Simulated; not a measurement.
{"formula": "Ru", "space_group": "P6_3/mmc", "property": "the elastic constants, and the bulk, shear and Young's moduli", "method": {"name": "small strains, starting from the crystal as relaxed in AM05", "program": "VASP 6.6.1", "run_in": "AM05", "as_run": ["VASP strained the relaxed crystal, in AM05."], "in_general": "The cell is strained slightly along each independent direction, its atoms are relaxed, and the elastic constants are read from the stresses, in the ground state's own method and magnetic order. The moduli are Hill's means for a dense polycrystal at 0 K. They say how a perfect crystal gives at first, and nothing of when it yields or breaks. Our DFT code, VASP or ABINIT gives the forces and stresses, and our own scripts fit the constants to them. Outside our DFT code they also relax the atoms, and they correct VASP's stress for its cutoff."}, "notes": ["VASP strained the relaxed crystal, in AM05."], "values": {"bulk_modulus_in_GPa": 353, "shear_modulus_in_GPa": 221, "Young's_modulus_in_GPa": 548}, "structure": {"cell": {"a": 2.686, "c": 4.239}, "sites": [["Ru", "2c", "1/3", "2/3", 0.25]], "relaxed_in": "AM05", "starting_structure": "a measured one from the Crystallography Open Database"}, "notes_on_the_results": {"notes": ["Elastic constants in GPa (atoms relaxed under strains of about 2%, x along a and y in the plane of a and b): C₁₁ = 639, C₁₂ = 207, C₁₃ = 191, C₃₃ = 721, C₄₄ = 210.", "A polycrystal, by Hill's mean: bulk modulus 353 GPa, shear modulus 221 GPa, Young's modulus 548 GPa, Poisson's ratio 0.24."]}, "run_times": {"this_calculation": ["The learned potential PET-OMat, finite-difference Hessian to precondition DFT's relaxation, 4 runs (2 atoms): 1 to 11 s each on 4 vCPUs (AMD EPYC), summing to 23 s.", "VASP, AM05 relaxation in a fixed cell for the elastic constants, 4 runs (2 atoms, 17,100 k-points): from 37 s (1 step) to 12 min (2 steps) on 16 vCPUs, summing to 23 min.", "Together these used 6.3 vCPU-hours."]}}